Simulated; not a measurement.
{"formula": "AgAu6Sn2", "space_group": "C2/m", "property": "orbital make-up of the electronic states", "method": {"name": "r²SCAN, with Löwdin's projections of the states", "program": "our DFT code", "known_error": "In our tests on 61 crystals, our DFT code and VASP agreed within 0.05 eV on a centre and 1 point on a share nine times in ten, but another choice of orbitals often changes a share by 10 to 60% of itself, and typically moves a centre by 0.1 eV, or by 0.3 for an early metal's d and 0.7 for a metal's p."}, "notes": ["Our DFT code projects the states on free atoms' orbitals, made orthogonal by Löwdin's method, and our own script averages over energy, so counts and shares are approximate.", "A shell's centre is the mean energy of the middle 80% of its filled states, over all its element's atoms, and its marks are the means around their 10% and 90% points. Its count includes its share of the bonds, so a formally empty shell has one too.", "Energies are from the Fermi level, and states are counted down to −12 eV, or −17 for Sn 5s and Sn 5p. A shell may have gaps between its marks, so its centre is a mean and needn't be a level. Weight in a distant band can pull a mark far out, and the centre too.", "Densities of states are of both spins, and are converged to about 5%, except beside narrow peaks and in dips. Those at the Fermi level are averaged over about 0.1 eV, so beside a steep edge they take in its tail.", "The rest of the states lies in shells that aren't named, such as most elements' outer s, or in no orbital, as between the atoms. Most metals' empty p shells aren't projected on, so their neighbours' counts and shares take in part of that weight.", "These states are calculated without spin–orbit coupling, which would split Au 5d and Sn 5p."], "structure": {"cell": {"a": 9.541, "b": 7.735, "c": 4.998, "beta": 102.69}, "sites": [["Ag", "2a", 0, 0, 0], ["Au", "4i", 0.1539, 0, 0.5794], ["Au", "8j", 0.081, 0.3097, 0.29], ["Sn", "4i", 0.3173, 0, 0.1484]], "relaxed_in": "r²SCAN", "starting_structure": "a calculated one from the Alexandria database"}, "values": {"filled_shells": {"Ag 4d": {"electrons_per_atom": 9.8, "centre_eV": -4.89, "lower_mark_eV": -6.3, "upper_mark_eV": -3.1}, "Au 5d": {"electrons_per_atom": 9.7, "centre_eV": -4.51, "lower_mark_eV": -6.2, "upper_mark_eV": -2.8}, "Sn 5s": {"electrons_per_atom": 1.8, "centre_eV": -7.1, "lower_mark_eV": -9.8, "upper_mark_eV": -1.5}, "Sn 5p": {"electrons_per_atom": 2.7, "centre_eV": -3.81, "lower_mark_eV": -7.0, "upper_mark_eV": -0.6}}, "states_at_the_fermi_level_per_eV_per_atom": 0.32, "mean_states_per_eV_per_atom_in_ranges_from_the_fermi_level": {"−1.5 to 0 eV": 0.34, "−0.3 to 0 eV": 0.31, "0 to 0.3 eV": 0.31, "0 to 1.5 eV": 0.33}, "shares_at_the_fermi_level_percent": {"Sn 5p": 34, "Au 5d": 18, "Sn 5s": 7, "Ag 4d": 2, "the rest": 38}, "states_at_the_fermi_level_per_eV_per_atom_of_its_element": {"Ag 4d": 0.058, "Au 5d": 0.088, "Sn 5s": 0.1, "Sn 5p": 0.5}}, "ground_state": {"method": "r²SCAN", "program": "our DFT code", "energy_above_hull_meV_per_atom": 118, "magnetic_order": "none"}, "notes_on_the_results": {"notes": ["Within 1.5 eV of the Fermi level the density of states, per eV and atom and averaged over about 0.1 eV, is highest (0.39) at −1.30 eV. Within 1.5 eV of the Fermi level it is lowest (0.29) at −0.30 eV."]}, "run_times": {"this_property": ["Our DFT code, r²SCAN single point with density of states (9 atoms, 252 k-points, 1,694-point k-mesh for the density of states): 64 s on 16 vCPUs (Intel Xeon)."]}}